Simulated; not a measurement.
{"step": "AlH(CH3)2Br* → Al(CH3)2Br* + H*", "face": "Al₃Ta(110)", "about": "Part of a network of reactions for the thermal atomic layer deposition of Al3Ta on itself. The slab was cut from the crystal at rev-vdW-DF2's lattice (a = 3.846, c = 8.550 Å), and is 8.1 Å thick, with its lowest 57% of atoms held and Al outermost. In rev-vdW-DF2 it had the lowest surface energy of 23 endings of 9 low-index faces that aren't polar, each in its smallest cell, at chemical potentials midway between those of the film's equilibria with its two neighbouring solids. In rev-vdW-DF2's tests of this slab with Cl, CO and an adatom, a finer k-mesh than the energies' moved an energy of adsorption by up to 0.01 eV (0.7%), a wider cell (where the site was the same) by 0.01 eV (0.6%), and more held layers by 0.04 eV (2.3%), where the percentages are of those energies' mean size.", "method": "Plane-wave PAW DFT in our DFT code. rev-vdW-DF2 made the structures and vibrations, from starts that learned potentials proposed, and r²SCAN+rVV10, optB88-vdW and RPBE are single points on those structures. optB88-vdW is close kin to rev-vdW-DF2, so their agreement shows little, and RPBE has no dispersion, so it binds large fragments too weakly. A star marks what is adsorbed. Each fragment is alone in its cell on a clean face, where a film that grows is crowded and rough. Energies are electronic, with no zero-point energy unless they say so. The slab is Al66Ta18, with its lowest 48 atoms held, in a cell of 1.40 nm² by 27.5 Å, with a dipole correction. Its k-mesh is 2×2 shifted for structures and 3×3 for energies, which are extrapolated from a Gaussian smearing of 0.2 eV. Each energy had a search for lower electronic states. rev-vdW-DF2's also tested for a magnet, and the other methods have spin only where it found one. Wavenumbers are with the slab held still, so by the reduced mass the stretch of a bond to one of its atoms is too low, by up to about half where that atom is much the lighter. Reactants and products are each at their lowest found, and apart, from runs that aren't among those timed here. Atoms count as bonded within 1.22 times the sum of their covalent radii plus 0.1 Å, and hollows of different stacking aren't told apart.", "search": "The learned potential PET-MAD began 18 scans and 40 guesses with the bonds half made, and refined the lowest, which it also tried at 24 other places. Another learned potential climbed from 32 copies of the lowest tops. DFT tried 3 of the lowest paths, and a lower one may exist. Moves between sites and conformers are taken to be faster than the step. One calculator jumped between all these structures, which is the likely cause of any warning on its trajectory's energy.", "known_errors": ["Against 15 barriers of small molecules on Ru, Rh, Ir and NiAl, derived from measurements (three are those of functionals that match molecular beams, one of them RPBE), the mean absolute error was 0.41 eV (46% of the mean size) in rev-vdW-DF2, 0.50 (55%) in r²SCAN+rVV10, 0.35 (39%) in optB88-vdW and 0.16 (18%) in RPBE. On average rev-vdW-DF2 put the 7 from the gas 0.56 eV (77%) too low, the 5 splittings on the surface 0.29 eV (31%) too low and the 3 recombinations 0.28 eV (22%) too high. In rev-vdW-DF2, 29 differences between them of over 0.2 eV (0.87 on average) were 58% off, and 86% had the right sign. So rev-vdW-DF2 missed our pass mark (0.2 eV and 25%, with differences under 50% off and 85% right in sign). RPBE met it. Trends between faces are barely tested. No measured case had a halogen, a precursor or a large ligand, or was on Mo or a silicide.", "In all 26 whole reactions that were checked against tabulated enthalpies (of metal halides, carbonyls and RuO₄), all four methods put the way from the gaseous precursor to the film too far uphill, by a mean 1.6 to 1.9 eV a molecule (47% to 57% of the mean size). Their spread doesn't show this error, and how it's shared among the steps is unknown.", "A random 162 steps were searched again on PET-MAD alone, about three times as hard and from another seed. In rev-vdW-DF2 its top was over 0.1 eV lower (about 14% of a typical barrier) in 24, and that much higher in 11. Only 10 of the lower ones were converged saddles that lead to the products, and those were at most 0.5 eV lower.", "As a test of the program alone, VASP made r²SCAN+rVV10 single points on the same structures for 1099 steps of smaller fragments without spin. Its barriers differed from our DFT code's by a mean 0.004 eV (0.6% of their mean size), and by at most 0.03."], "outcome": "The top is a saddle that was converged on DFT's forces, with a negative curvature along its mode. DFT relaxations from its two sides gave the structures before and after it. Those could stop at 0.05 eV/Å, so either may be a shelf and no true minimum.", "top_above_the_reactants_eV": {"rev-vdW-DF2": 0.35, "r²SCAN+rVV10": 0.23, "optB88-vdW": 0.55, "RPBE": 0.69, "range": "0.46 eV, 101% of their mean size (0.32 eV without RPBE)"}, "reaction_energy_eV": {"rev-vdW-DF2": 0.03, "r²SCAN+rVV10": -0.09, "optB88-vdW": 0.19, "RPBE": 0.28, "range": "0.37 eV, 251% of their mean size (0.28 eV without RPBE)", "signs": "differ"}, "rates": {"about": "By transition-state theory, at kT/h over the highest in free energy of the top and the two sides, with no tunnelling, diffusion or count of equivalent paths. Where two fragments meet, a constant is per site, and is to be multiplied by both coverages. The adsorbate's atoms vibrate harmonically on a rigid slab, with imaginary modes and those under 50 cm⁻¹ raised to that, which understates the entropy of what is loosely bound.", "°C": [200, 300, 400], "forward": {"rev-vdW-DF2_zero_point_change_to_the_top_eV": -0.04, "rev-vdW-DF2_prefactor_over_the_top_at_300_°C_per_s": "3.1e+11", "log10_rate_constant_per_s": {"rev-vdW-DF2": [8.2, 8.8, 9.2], "r²SCAN+rVV10": [9.5, 9.9, 10.1], "optB88-vdW": [6.1, 7.1, 7.7], "RPBE": [4.6, 5.8, 6.7], "range": [4.9, 4.1, 3.4], "range_without_RPBE": [3.4, 2.8, 2.4]}}, "backward": {"rev-vdW-DF2_zero_point_change_to_the_top_eV": 0.0, "rev-vdW-DF2_prefactor_over_the_top_at_300_°C_per_s": "3.2e+12", "log10_rate_constant_per_s": {"rev-vdW-DF2": [9.1, 9.7, 10.1], "r²SCAN+rVV10": [9.0, 9.7, 10.1], "optB88-vdW": [8.6, 9.3, 9.8], "RPBE": [8.1, 8.9, 9.4], "range": [1.0, 0.8, 0.7], "range_without_RPBE": [0.5, 0.4, 0.3]}}}, "in_rev-vdW-DF2": {"apart": {"AlH(CH3)2Br*": "Br to 1 Al; H to 1 Al", "Al(CH3)2Br*": "Al to 3 Al and 1 Ta; Br to 1 Al; C to 1 Al", "H*": "H to 2 Al"}, "along_the_path": {"before": {"eV_against_the_top_on_the_structures_mesh": -0.08, "parting_Al1–H11_Å": 1.84, "bonded": "Al to 2 Al and 1 Ta; Br to 1 Al; C to 1 Al; H to 1 Al and 1 Ta"}, "top": {"eV_against_the_top_on_the_structures_mesh": 0.0, "parting_Al1–H11_Å": 2.15, "bonded": "Al to 2 Al and 1 Ta; Br to 1 Al; C to 1 Al; H to 1 Al and 1 Ta"}, "after": {"eV_against_the_top_on_the_structures_mesh": 0.0, "parting_Al1–H11_Å": 2.31, "bonded": "Al to 3 Al and 1 Ta; Br to 1 Al; C to 1 Al; H to 2 Al and 1 Ta"}}, "at_the_top": {"bonds_to_the_slab_Å": {"Al1–Al(s)": [2.63, 2.96], "Al1–Ta(s)": [2.85], "Br2–Al(s)": [2.6], "C3–Al(s)": [2.24], "H11–Al(s)": [1.87], "H11–Ta(s)": [1.87]}, "own_bonds_Å": {"Al1–Br2": 2.52, "Al1–C3": 2.17, "Al1–C7": 1.99}, "bader_charge_e": -1.46, "bader_charges_e": {"Al1": 1.74, "Br2": -0.82, "C3": -0.9, "C7": -0.7}, "work_function_eV": {"clean": 4.01, "with_it": 4.02}, "d_band_centre_of_the_bonded_atoms_when_clean_eV": 0.47, "largest_move_of_a_slab_atom_Å": 0.16, "wavenumbers_cm-1": "67i 38 75 96 112 135 148 161 179 187 226 249 286 403 549 586 631 641 674 812 1182 1201 1383 1384 1395 1396 1445 2899 2908 2951 2977 2983 3006", "structure_Å": "Al1 0.00 0.00 1.63; Br2 -1.21 -1.97 2.62; C3 -1.35 1.53 2.37; H4 -2.36 1.15 2.56; H5 -1.41 2.63 2.33; H6 -0.76 1.36 3.29; C7 1.57 0.16 2.84; H8 2.44 -0.43 2.50; H9 1.30 -0.21 3.84; H10 1.91 1.20 2.96; H11 1.41 -0.81 0.22; Ta(s) 0.23 -0.39 -1.18; Al(s) -1.20 1.81 0.15; Al(s) 1.60 1.84 -0.06; Al(s) -1.21 -2.58 0.10; Al(s) 1.55 -2.65 -0.04"}}, "run_times": ["a search for a fragment's poses with the learned potential PET-MAD (95 atoms): 519 s on 16 vCPUs (AMD EPYC).", "a search for a step's saddles with the learned potential PET-MAD (95 atoms): 1,460 s on 16 vCPUs (AMD EPYC).", "rev-vdW-DF2 search for a saddle and its ends in our DFT code, with the learned potential PET-MAD choosing the steps, 2 runs (95 atoms): 389 to 2,042 s each on 16 vCPUs (AMD EPYC).", "rev-vdW-DF2 relaxation of a slab in our DFT code (84 atoms): 35 s on 16 vCPUs (AMD EPYC).", "rev-vdW-DF2 single point on a slab in our DFT code, with a search for lower electronic states, 3 runs (84 to 95 atoms): 17 to 634 s each on 16 vCPUs (AMD EPYC, Intel Xeon).", "r²SCAN+rVV10 single point on a slab in our DFT code, with a search for lower electronic states, 2 runs (84 to 95 atoms): 101 to 240 s each on 16 vCPUs (AMD EPYC, Intel Xeon).", "optB88-vdW single point on a slab in our DFT code, with a search for lower electronic states, 2 runs (84 to 95 atoms): 38 to 150 s each on 16 vCPUs (AMD EPYC, Intel Xeon).", "RPBE single point on a slab in our DFT code, with a search for lower electronic states, 2 runs (84 to 95 atoms): 43 to 150 s each on 16 vCPUs (AMD EPYC, Intel Xeon).", "searches for saddles and their ends with a learned potential, and not DFT (95 atoms): 19 s on one shared H100.", "rev-vdW-DF2 force constants of an adsorbate by finite differences in our DFT code, 2 runs (95 atoms): 463 to 783 s each on 16 vCPUs (AMD EPYC, Intel Xeon)."]}